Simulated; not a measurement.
{"formula": "VAl", "space_group": "Cmmm", "property": "relaxed structure and formation energy", "method": {"name": "r²SCAN", "program": "dft", "known_error": "On magnetic metals in our tests, it missed measured formation enthalpies by 0.08 eV per atom and volumes by 2% on average. Its competing phases and elements may have used any of our builds. Put on one zero, their energies agreed within 0.13 meV per atom in nine of ten, but about one magnetic run in fifty ended in another state."}, "notes": ["A learned potential took the relaxation's first steps, and DFT finished it. No distortion of lower symmetry was looked for, except any that an order of spins or orbitals brings, so the crystal may be unstable against one.", "In our tests the cohesive energies of 22 transition metals missed by 0.4 eV per atom on average, and a compound carries its elements' errors in proportion.", "The states at the Fermi level are averaged over about 0.1 eV.", "The formation energy is relative to bcc V and fcc Al.", "The relaxed crystal is itself among the listed phases, one from the Materials Project.", "r²SCAN can give a metal moments that are too large, or that the real one lacks, and can choose the wrong order.", "r²SCAN's large moments on V made several metals' volumes over 5% too large in our tests."], "caution": "Some of these results are doubtful; see the notes after them.", "structure": {"cell": {"a": 3.479, "b": 4.114, "c": 4.062}, "sites": [["V", "2a", 0, 0, 0], ["Al", "2c", 0.5, 0, 0.5]], "relaxed_in": "r²SCAN", "before_relaxation": {"source": "a calculated one from the Materials Project", "space_group": "Cmmm", "cell": {"a": 3.536, "b": 3.912, "c": 4.054}, "sites": [["V", "2a", 0, 0, 0], ["Al", "2c", 0.5, 0, 0.5]]}}, "values": {"formation_energy_eV_per_atom": -0.311, "energy_above_hull_meV_per_atom": 40, "cohesive_energy_eV_per_atom": 4.44, "band_gap_eV": 0.0, "states_at_fermi_level_per_eV_per_atom": 0.37, "unenhanced_sommerfeld_coefficient_mJ_per_K2_per_mol_of_atoms": 0.87, "density_g_per_cm3": 4.45, "volume_Å3_per_atom": 14.54, "magnetic_order": "antiferromagnetic", "kind_of_order_is_decided_in_this_method": true, "net_moment_μB_per_formula_unit": 0.0, "dimensions_of_bonding": 3, "is_polar": false, "nearest_neighbours_Å": {"V–Al": 2.67}, "neighbours": {"V": "8 Al (4 at 2.67 and 4 at 2.89 Å) and 4 V at 2.69 Å [cuboctahedron]", "Al": "8 V (4 at 2.67 and 4 at 2.89 Å) and 4 Al at 2.69 Å [cuboctahedron]"}, "lowest_mixture_of_other_formulas": [{"formula": "V3Al", "space_group": "Fm-3m", "share_of_atoms": 0.5, "formation_energy_eV_per_atom": -0.278, "structure_is_from": "our own calculations"}, {"formula": "VAl3", "space_group": "I4/mmm", "share_of_atoms": 0.5, "formation_energy_eV_per_atom": -0.336, "structure_is_from": "the Materials Project"}], "energy_above_that_mixture_meV_per_atom": -3}, "notes_on_the_results": {"notes": ["The hull is built from a list of measured and predicted phases of these elements, in the same method. Most of those were relaxed by a learned potential and then loosely by DFT, which in a few left the potential's cell as it was. Where a further search of such a phase's structure and magnetic order ended lower and lowers the hull, that result counts.", "The crystal lies 40 meV per atom above another structure of this formula, one from OQMD in space group P2_1/m. That structure has a formation energy of −0.351 eV per atom and 14.7 Å³ per atom, and is listed with 4 atoms in its primitive cell. On its own mesh of k-points, that structure's gap is zero in r²SCAN."]}, "run_times": {"relaxation_and_ground_state": ["r²SCAN single point, 19 runs: from 4 s (2 atoms, 2,704 k-points, light settings) to 13 s (4 atoms, 1,372 k-points, spin-polarised, light settings) on 4 vCPUs (AMD EPYC), summing to 2.6 min.", "r²SCAN single point, 4 runs (spin-polarised): from 6 s (8 atoms, 675 k-points, light settings) to 21 s (8 atoms, 2,352 k-points) on 16 vCPUs (AMD EPYC), summing to 42 s.", "r²SCAN relaxation, 2 runs (2 atoms): 16 s (3,136 k-points, 6 steps) and 17 s (3,072 k-points, 7 steps) on 4 vCPUs (AMD EPYC).", "r²SCAN relaxation, 7 runs: from 7 s (4 atoms, 672 k-points, spin-polarised, 7 steps) to 21 s (4 atoms, 4,704 k-points, spin-polarised, 5 steps) on 16 vCPUs (AMD EPYC), summing to 87 s.", "r²SCAN single point with band energies (4 atoms, 4,704 k-points, bands at 520 k-points, spin-polarised): 9 s on 16 vCPUs (AMD EPYC).", "Together these used 50 vCPU-minutes."]}}